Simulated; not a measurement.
{"formula": "Ge(TeO3)2", "space_group": "P2_1/c", "property": "point defect", "of": {"defect": "interstitial O"}, "method": {"name": "r²SCAN supercell at one k-point, searched from several starting structures in PBEsol, corrected for its size, and set against HSE06's band edges", "program": "VASP 6.6.1, with our DFT code for the band edges and the permittivity, and pydefect 0.10.1 for the correction", "known_error": "This sort of defect wasn't checked systematically, but donors' levels deeper than 0.1 eV were 0.4 eV from measured ones on average, and anion vacancies' 0.6 eV; formation energies were 0.5 eV off for Schottky and Frenkel pairs, nearly all in halides, and a like calculation of neutral oxygen vacancies was 0.8 eV off."}, "notes": ["Charges from +2 to −2 were calculated, in a supercell of 72 atoms whose images lie 10.5 Å apart. There, at one mean-value k-point, away from Γ, VASP relaxed 16 defect structures with PBEsol, and then, with r²SCAN, the best at each charge that the defect held. A relaxation stops, often at its first step in the second functional, once it is predicted to gain under 4 meV more in the first or 8 meV in the second, and that gain is counted. One that runs out of steps may have up to 50 meV left. The size correction (after Kumagai and Oba) uses a static permittivity of 7.6 to 9.2 by axis.", "The remaining notes are on the crystal's structure and ground state.", "The gap in r²SCAN is typically 20 to 30% too narrow, by our tests."], "caution": "Some of these results are doubtful; see the notes after them.", "structure": {"cell": {"a": 5.249, "b": 7.129, "c": 8.955, "beta": 124.51}, "sites": [["Ge", "2a", 0, 0, 0], ["Te", "4e", 0.3, 0.1565, 0.7804], ["O", "4e", 0.1867, 0.0877, 0.2383], ["O", "4e", 0.2742, 0.7076, 0.588], ["O", "4e", 0.2882, 0.1477, 0.9887]], "relaxed_in": "r²SCAN", "starting_structure": "a measured one from the Crystallography Open Database"}, "values": {"host_band_gap_eV": 5.38, "stable_charges": [1, 0, -2], "further_charges_may_be_stable": true, "transition_levels": [{"charges": "+1/0", "above_valence_band_eV": 1.03, "below_conduction_band_eV": 4.35}, {"charges": "0/-2", "above_valence_band_eV": 3.25, "below_conduction_band_eV": 2.13}], "formation_energy_with_fermi_level_at_valence_band_top_eV": {"+1": 1.32, "0": 2.35, "-2": 8.84}, "formation_energy_with_fermi_level_in_mid_gap_eV": 2.35, "growth_for_these_energies": {"favours_the_defect": "most", "chemical_potentials_from_elements_at_0_K_eV": {"O": -1.1}, "in_equilibrium_with": ["O₂ gas at 1000 K and 1 bar"]}, "opposite_growth": {"chemical_potentials_from_elements_at_0_K_eV": {"O": -1.61}, "in_equilibrium_with": ["elemental Te", "solid GeO₂ from the Materials Project"], "adds_to_formation_energy_eV": 0.51}, "unpaired_electrons": {"+1": 1, "0": 0, "-2": 0}}, "ground_state": {"method": "r²SCAN", "program": "our DFT code", "energy_above_hull_meV_per_atom": 0, "magnetic_order": "none"}, "notes_on_the_results": {"notes": ["Aligned by the mean electrostatic potential, HSE06's valence-band top lies 0.62 eV below r²SCAN's, and its conduction-band bottom 0.30 eV above r²SCAN's, whose gap is 4.46 eV with the supercell's settings. These values leave out spin–orbit coupling, which narrows the ground state's gap by 0.09 eV. Unless it is said below, a deep level stays put while those edges move, so its depth changes by that edge's shift.", "The level (0/−2) takes more than one electron at once (negative U), and there the charge −1 lies 0.10 eV higher with its hole self-trapped (and its self-interaction taken out).", "At a charge of −2, it has 1 Te at 1.80 Å, and one O atom has moved 0.8 Å away from it. At a charge of 0, it has 1 Te at 1.77 Å. At a charge of +1, with one unpaired electron and 87% of the atoms' spin on two O, it has 1 O at 1.32 Å. At a charge of +2, it has 1 O at 1.35 Å.", "From its element at 0 K, whatever else that would form, it costs 1.10 eV less.", "The following capture's numbers are only for information, and aren't settled, since one of its two states is never stable. At a charge of −1 the defect can capture an electron from the conduction-band bottom, which frees 2.23 eV. The atoms then move, by 5.0 amu^½ Å in mass-weighted distance, and give 1.22 eV to phonons, so the emission peaks at 1.02 eV. Of that relaxation, 0.35 eV is the correction for the cell's size, mostly for the ions' polarisation beyond it. The motion and its forces are only those within the cell. By the forces that set off that motion, the phonons' mean energy is 49 meV, and so the Huang–Rhys factor is 25. That makes the band 0.58 eV wide at half its height in the cold, and 0.67 eV at 300 K. The two states' parabolas cross 0.21 eV up, which is the classical barrier to capture without light. Any error in HSE06's gap passes into these energies. This capture is at the level (−1/−2), 3.15 eV above the valence-band top and 2.23 eV below the conduction-band bottom. That isn't among the levels above, since the state at a charge of −1 misses being stable by 0.10 eV where it comes nearest. In that state the hole traps itself. 33% of its orbital is on one O, with 22% on one Te and 21% on another O nearby. The first O's bond to Te, of 1.80 Å, hardly changes. A bond forms between one O and one Te, which close from 2.76 to 2.27 Å.", "At a charge of +2, but for the move of the valence-band top to HSE06's, holes are bound hardly more deeply than in the perfect crystal, if at all, and may lie on the host. So that charge isn't counted. Whether a charge more positive than +1 is stable isn't known, since that turns on an energy that this method can't give.", "These numbers aren't settled, and are only for information. With the Fermi level at the valence-band top, the formation energy came out at 1.06 eV at a charge of +2. Counted from the valence-band top, the runs put the level (+2/+1) at 0.26 eV.", "With the Fermi level at the valence-band top, the formation energy is 5.70 eV at a charge of −1. By these runs that charge is never stable.", "O₂ is taken as no richer than at 1000 K and 1 bar, and all else is at 0 K. With the Fermi level less than 0.96 eV below the conduction-band bottom its energy is below zero, so it would form until it had pushed the Fermi level back.", "Each charge's spin was chosen at a k-point that splits degenerate levels, and in PBEsol unless another came close there, so a higher one may be the true one. Only its likeliest places were calculated, so a lower one may have been missed. Only the nearest neighbours are listed, so longer bonds may be left out. HSE06 often makes so wide a gap too narrow, by a few tenths of an eV or, in the widest, by over 2 eV, so levels may lie further from one edge or both than is given, and one just inside the true gap may be missed. The edges' error also passes into the formation energies of charged states, and of those with a shallow or localised carrier."]}, "run_times": {"this_property": ["Our DFT code, r²SCAN single point (18 atoms, 36 k-points): 9 s on 4 vCPUs (AMD EPYC).", "Our DFT code, HSE06 single point with band energies (18 atoms, 24 k-points, bands at 4 k-points): 73 s on 16 vCPUs (AMD EPYC).", "Our DFT code, r²SCAN single point with band energies (18 atoms, 64 k-points, bands at 4 k-points): 19 s on 4 vCPUs (AMD EPYC).", "Our DFT code, r²SCAN DFPT Γ-point phonons, permittivity and Born charges with their ground state (18 atoms, 36 k-points, further k-points of its own for the field's response): 38 s on 16 vCPUs (AMD EPYC).", "pydefect, finite-size charge corrections, 20 runs: 1 to 5 s each on 4 vCPUs, summing to 50 s.", "Its runs, timed or not, include those on the perfect crystal, and any on an element, but not those behind its hull of competing phases."]}}